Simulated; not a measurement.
{"formula": "Na4UPu3Se8", "space_group": "R-3m", "property": "effective masses", "method": {"name": "r²SCAN+rVV10 without spin–orbit coupling or phonons, as the bare bands' conductivity masses, averaged over each edge's carriers at 300 K", "program": "The DFT code and BoltzTraP2 26.3.1"}, "notes": ["A carrier's mass is the harmonic mean over directions.", "The distance to the next band is the least at one k-point, among the states within 0.1 eV of the edge.", "The masses are averaged over magnetic domains.", "A density-of-states mass is that of one band with both spins which would hold as many carriers.", "The moments are held in their order, which a real crystal may have lost at 300 K. Another order, even of nearly the same energy, can halve or double a heavy mass.", "Values are capped at 50 mₑ. A heavier mass is only rough, and the interpolation's noise can make it far too light.", "The calculated cell is nearly 4 copies of a smaller one. That folds the bands, so the next band can be the same one, brought from another wavevector.", "In reality an actinide's 5f bands are much changed by spin–orbit coupling and by correlation, which are left out, so the figures for any edge that is made of them are only a rough guide.", "The remaining notes are on the crystal's structure and ground state.", "A partly filled 5f shell has several states in r²SCAN, and a calculation can end in one that is up to 0.1 eV per atom above the lowest, with another gap and another ranking of the magnetic orders.", "The ground state's moments on uranium and plutonium are the spins alone, without the orbital moments that spin–orbit coupling brings. The real moments on uranium and plutonium, and their order, may be quite different, or they may vanish.", "r²SCAN puts the filled 5f levels of uranium and plutonium too high and the empty ones too low, so the real gap may be much wider than r²SCAN's.", "r²SCAN+rVV10 can choose the wrong magnetic order, or give one to a crystal that really has none."], "caution": "Some of these results are doubtful; see the notes after them.", "values": {"electron_mass_mₑ": 5.3, "electron_masses_by_direction_mₑ": {"in the ab plane": 3.8, "along c": 29}, "electron_density_of_states_mass_mₑ": 7.7, "effective_density_of_conduction_states_at_300_K_per_cm3": 5.3e+20, "distance_to_the_next_conduction_band_of_its_spin_eV": 0.0, "distance_to_the_conduction_bottom_of_the_other_spin_eV": 0.96, "hole_mass_mₑ": 6.1, "hole_masses_by_direction_mₑ": {"in the ab plane": 4.2, "along c": "over 50"}, "hole_density_of_states_mass_mₑ": 5.4, "effective_density_of_valence_states_at_300_K_per_cm3": 3.1e+20, "distance_to_the_next_valence_band_of_its_spin_eV": 0.0, "distance_to_the_valence_top_of_the_other_spin_eV": 1.9}, "structure": {"cell": {"a": 8.456, "c": 20.487}, "sites": [["Na", "3a", 0, 0, 0], ["Na", "9e", 0.5, 0, 0], ["U", "3b", 0, 0, 0.5], ["Pu", "9d", 0.5, 0, 0.5], ["Se", "6c", 0, 0, 0.2455], ["Se", "18h", 0.1659, 0.8341, 0.5792]], "relaxed_in": "r²SCAN+rVV10", "starting_structure": "a calculated one from the Alexandria database"}, "ground_state": {"method": "r²SCAN+rVV10", "program": "dft", "energy_above_hull_meV_per_atom": 0, "magnetic_order": "ferromagnetic", "kind_of_order_is_decided_in_this_method": false}, "notes_on_the_results": {"notes": ["Holes: 4.21 mₑ in the ab plane and 77 along c, with a harmonic mean of 6.14. Their density-of-states mass, that of one band with both spins which would hold as many carriers as all their valleys do, is 5.38 mₑ. At the edge's own wavevector, the next band of its spin lies 0.03 eV lower. Among the states within 0.1 eV of the edge, that vertical distance falls to zero. The other spin's edge lies about 1.90 eV lower.", "The gap of these bands, 0.23 eV, is well under HSE06's, so their edges may be other states than the real ones, or have other shapes.", "The remaining notes are on the crystal's structure and ground state.", "A distortion to a lower symmetry strains the crystal by up to 0.3%, which is averaged out in the structure that is given.", "A run with spin–orbit coupling can settle in several states, so it was started both afresh and from the saved density of a run without the coupling. The two ended 1 meV per uranium or Pu atom apart, which is too close to rank. The values with the coupling are those of the start from the density, and the fresh start had a gap of 0.20 eV. These starts can't rule out a still lower state. Each run that read the density was on the DFT code, and its time includes a repeat of the run that saved it."], "on_the_method": {"known_error": "We have no test on magnets or on bands as narrow as its electrons' and holes', whose masses depend strongly on the functional, and whose real carriers often hop as small polarons."}}, "run_times": {"this_property": ["r²SCAN+rVV10 single point with band energies, 7 runs (16 atoms, 105 k-points, spin-polarised): from 3.3 min to 10 min (both of those: bands at 320 k-points) on 16 vCPUs, summing to 44 min.", "BoltzTraP2, band interpolation and Boltzmann transport (16 atoms, 11 bands, 596 irreducible k-points): 19 s on 4 vCPUs (AMD EPYC).", "Together these used 12 vCPU-hours."]}}